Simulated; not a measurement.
{"formula": "SrSnS2", "space_group": "Cm", "property": "infrared spectrum", "method": {"name": "r²SCAN+rVV10, from the harmonic vibrations at Γ and the Born charges, with the response to a field in r²SCAN", "program": "dft", "known_error": "In our tests of r²SCAN on 200 measured infrared and Raman lines of 41 crystals, half of the frequencies were within 1.6% and nine in ten within 7%, soft ones worst, but no intensity was compared with a measurement."}, "notes": ["By symmetry, the optical modes are 6A′ + 3A″, seen in both Raman and infrared spectra.", "Only a few kinds of bond are examined in naming a mode's motion, so it may also stretch others.", "The lines are at their harmonic, transverse frequencies, and a negative one is imaginary. Stability away from Γ wasn't calculated. Intensities are areas, averaged over directions and for a mole of the formula as it's written. A relative one has the largest as 100. Brackets give the direction of the field that is absorbed. Only the main shares of the kinetic energy are given.", "The values leave out spin–orbit coupling."], "caution": "Some of these results are doubtful; see the notes after them.", "structure": {"cell": {"a": 5.958, "b": 5.909, "c": 5.965, "beta": 95.07}, "sites": [["Sr", "2a", 0, 0, 0], ["Sn", "2a", 0.517, 0, 0.4958], ["S", "2a", 0.0749, 0, 0.5029], ["S", "2a", 0.5035, 0, 0.06]], "relaxed_in": "r²SCAN+rVV10", "starting_structure": "a calculated one from the Alexandria database"}, "values": {"infrared_active_lines": 9, "strongest_line_cm-1": null, "as_calculated_for_the_unstable_structure": {"strongest_line_cm-1": null, "its_intensity_km_per_mol": null, "total_intensity_km_per_mol": 2404, "highest_polar_longitudinal_frequency_cm-1": 286, "lines": [{"frequency_cm-1": -44, "symmetry": "A″ (∥ b)", "relative_intensity": 100, "raman_active": true, "kinetic_energy": "S 75%, Sn 25%", "motion": "stretches Sn–S"}, {"frequency_cm-1": 70, "symmetry": "A′ (⊥ b)", "relative_intensity": 1, "raman_active": true, "kinetic_energy": "Sr 47%, Sn 36%, S 17%"}, {"frequency_cm-1": 70, "symmetry": "A″ (∥ b)", "relative_intensity": 2, "raman_active": true, "kinetic_energy": "Sr 46%, Sn 31%, S 23%"}, {"frequency_cm-1": 103, "symmetry": "A′ (⊥ b)", "relative_intensity": 8, "raman_active": true, "kinetic_energy": "Sr 54%, Sn 32%"}, {"frequency_cm-1": 176, "symmetry": "A′ (⊥ b)", "relative_intensity": 72, "raman_active": true, "kinetic_energy": "S 81%, Sn 19%", "motion": "stretches Sn–S"}, {"frequency_cm-1": 207, "symmetry": "A′ (⊥ b)", "relative_intensity": 36, "raman_active": true, "kinetic_energy": "S 78%"}, {"frequency_cm-1": 210, "symmetry": "A′ (⊥ b)", "relative_intensity": 58, "raman_active": true, "kinetic_energy": "S 75%", "motion": "stretches Sn–S"}, {"frequency_cm-1": 219, "symmetry": "A″ (∥ b)", "relative_intensity": 22, "raman_active": true, "kinetic_energy": "S 78%, Sr 21%"}, {"frequency_cm-1": 220, "symmetry": "A′ (⊥ b)", "relative_intensity": 3, "raman_active": true, "kinetic_energy": "S 88%"}]}}, "ground_state": {"method": "r²SCAN+rVV10", "program": "dft", "energy_above_hull_meV_per_atom": 30, "magnetic_order": "none"}, "notes_on_the_results": {"notes": ["The mode at 44i cm⁻¹ would give the strongest line if its frequency were real. No line or strength counts as a value, since the structure is unstable.", "The Born charges, as means over directions and each element's atoms, are 2.47 for Sr, 3.53 for Sn and −3.00 for S. A line's dipole needn't follow from the mean Born charges, since their principal values run from 2.64 to 4.33 for Sn and from −4.64 to −1.72 for S.", "An imaginary frequency means that in r²SCAN+rVV10 the crystal would distort along that vibration. Moving the atoms along the vibration at 44i cm⁻¹ would lower the space group to P1.", "The remaining notes are on the crystal's structure and ground state.", "The crystal lies 30 meV per atom above another structure of this formula, one built by analogy with a form of BaSnS₂, in space group P2_1/c.", "At its size, the gap in r²SCAN+rVV10 is typically 20 to 40% too narrow, by our tests, and can be under half the real one."]}, "run_times": {"this_property": ["r²SCAN+rVV10 finite-difference Γ-point phonons with their ground state (4 atoms, 405 k-points): 60 s on 16 vCPUs (Intel Xeon).", "r²SCAN DFPT permittivity and Born charges with their ground state (4 atoms, 405 k-points, further k-points of its own for the field's response): 19 s on 16 vCPUs (AMD EPYC).", "Together these used 21 vCPU-minutes."]}}